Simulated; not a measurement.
{"formula": "CsPbScI6", "space_group": "P312", "property": "refractive index and optical absorption", "method": {"name": "r²SCAN with spin–orbit coupling, by independent particles, with the shift that would give HSE06's gap without the coupling, and without excitons, local fields or phonons", "program": "dft", "known_error": "In our tests it missed 15 measured gaps of compounds of Tl, Pb or Bi by 0.4 eV on average, mostly too low, and eight refractive indices were 4% too high."}, "notes": ["Each transition is smeared by 0.1 eV, which limits how well an onset is placed.", "In our tests on five halides of Tl or Pb, HSE06's gap with the coupling was 0.4 to 1.0 eV narrower than the measured one.", "The remaining notes are on the crystal's structure and ground state.", "The gap of a halide in r²SCAN+rVV10 is typically 25 to 35% too narrow, by our tests.", "With spin–orbit coupling a gap in r²SCAN+rVV10 is usually too narrow, so it needn't be nearer the real one than the gap without."], "structure": {"cell": {"a": 7.948, "c": 8.059}, "sites": [["Cs", "1a", 0, 0, 0], ["Pb", "1d", "1/3", "2/3", 0.5], ["Sc", "1f", "2/3", "1/3", 0.5], ["I", "6l", 0.3859, 0.0295, 0.714]], "relaxed_in": "r²SCAN+rVV10", "starting_structure": "a calculated one from the Alexandria database"}, "values": {"refractive_index_at_long_wavelengths": 2.05, "electronic_permittivity": 4.21, "refractive_index_at_589_nm": 2.2, "refractive_index_at_589_nm_by_polarisation": {"across c": 2.25, "along c": 2.09}, "birefringence_at_long_wavelengths": 0.095, "birefringence_at_589_nm": 0.154, "abbe_number": 8.1, "onset_of_direct_absorption_at_1_per_μm_eV": 3.14, "onset_above_band_gap_eV": 0.02, "onset_of_direct_absorption_at_10_per_μm_eV": 3.16, "direct_absorption_at_589_nm_per_μm": 0, "efficiency_of_an_ideal_solar_cell_0.5_μm_thick_by_direct_absorption_percent": 3.2}, "ground_state": {"method": "r²SCAN+rVV10", "program": "dft", "energy_above_hull_meV_per_atom": 62, "magnetic_order": "none"}, "notes_on_the_results": {"notes": ["Every transition is moved up by 0.73 eV, which without the coupling would make the least direct gap 3.47 eV, as in HSE06. The coupling narrows r²SCAN's least direct gap by 0.33 eV, to 2.40 eV, which the shift makes 3.14 eV. It narrows r²SCAN's band gap by 0.30 eV, and the same change turns the 3.42 eV in HSE06 into 3.12 eV.", "Some polarisation reaches 1 per μm at 3.14 eV, and at 3.26 eV all of them do, a spread of 0.12 eV. By axis, it is first reached at 3.14 eV across c and 3.26 eV along c.", "Up to 10 eV, the mean ε₂, smoothed by 0.1 eV, has peaks of 3.8 at 3.4 eV, 4.1 at 4.3 eV, 4.8 at 5.5 eV and 3.9 at 9.3 eV.", "Sunlight (AM1.5G) offers 1.3 mA/cm² above the band gap of 3.12 eV, of which a film 500 nm thick on a mirror, with no reflection at its front, absorbs 1.2. With only the radiative loss of a perfect absorber with that gap, a film's efficiency would be 3.2%.", "Without the coupling, by the same functional and shift, absorption would reach 1 per μm at 3.47 eV, which is 0.05 eV above its band gap of 3.42 eV; the spread between polarisations would be 0.15 eV; the index at 589 nm would be 2.13; the Abbe number would be 10.8; a film's efficiency would be 1.4%.", "HSE06's own gap with the coupling is 2.95 eV, where this spectrum takes 3.12."]}, "run_times": {"this_property": ["r²SCAN single point, 2 runs (9 atoms): 14 s (3×3×3 k-mesh) and 16 s (5×5×5 k-mesh) on 4 vCPUs (Intel Xeon).", "r²SCAN single point with band energies, 3 runs (9 atoms, 3×3×3 k-mesh): from 14 s (bands at 12 k-points) to 44 s (bands at 39 k-points) on 4 vCPUs (Intel Xeon), summing to 97 s.", "HSE06 single point with band energies (9 atoms, 3×3×3 k-mesh, bands at 5 k-points): 56 s on 16 vCPUs (Intel Xeon).", "r²SCAN+SOC single point with band energies (9 atoms, 3×3×3 k-mesh, with a search for the band edges over many further k-points): 19 s on 16 vCPUs (Intel Xeon).", "r²SCAN+SOC single point with independent-particle optics (9 atoms, 4×4×4 k-mesh, 12×12×12 k-mesh for the optics, 290 bands): 11 min on 16 vCPUs (Intel Xeon).", "r²SCAN single point with independent-particle optics (9 atoms, 4×4×4 k-mesh, 12×12×12 k-mesh for the optics, 145 bands): 83 s on 16 vCPUs (Intel Xeon).", "r²SCAN single point with independent-particle optics (9 atoms, 4×4×4 k-mesh, 145 bands, k·p interpolation between the k-points): 50 s on 4 vCPUs (Intel Xeon).", "Together these used 3.8 vCPU-hours."]}}